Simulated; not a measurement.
{"formula": "CaMnF5", "space_group": "C2/c", "property": "electronic permittivity and Born charges", "method": {"name": "HSE06 perturbation theory, with the ions held, on the structure from r²SCAN+U (U = 1.7 eV on Mn), in its magnetic order", "program": "dft", "known_error": "In our tests of HSE06 on 15 magnetic insulators, beside four in which it gave no value or didn't finish, the electronic permittivity was typically 6% from the measured one, and no crystal's mean error was much over 10%, except in two compounds of Eu, whose values were 20 and 51% too high."}, "notes": ["The indices and the reflectance, at normal incidence, hold well below the gap and above the vibrations, and the polarisability is by Clausius and Mossotti's relation. A single permittivity is a mean over directions, and the single index and the reflectance follow from the mean electronic permittivity. The principal indices are listed lowest first, and the birefringence is their spread.", "Tensors have x along a and y in the plane of a and b, and a Born tensor is that of the atom at its site's listed position, with a row for each direction of the field. An element's sites are numbered in the structure's order.", "The structure's stability wasn't tested in HSE06.", "The remaining notes are on the crystal's structure and ground state.", "In our tests on five chlorides and bromides, the gap in r²SCAN with a U was up to 1.5 eV too narrow. We have tested no fluoride, whose gap may be several eV too narrow.", "r²SCAN+U can choose the wrong magnetic order, or give one to a crystal that really has none."], "values": {"electronic_permittivity": 2.16, "refractive_index": 1.47, "principal_refractive_indices": [1.436, 1.478, 1.494], "birefringence": 0.058, "reflectance_below_the_gap": 0.036, "electronic_polarisability_Å3_per_formula_unit": 6.76, "electronic_permittivity_tensor": [[2.2, 0, 0.07], [0, 2.18, 0], [0.07, 0, 2.1]], "born_charges_e": [{"site": "Ca", "mean": 2.51, "tensor": [[2.61, 0, 0.12], [0, 2.56, 0], [0.14, 0, 2.38]]}, {"site": "Mn", "mean": 3.15, "tensor": [[3.3, -0.14, 0.22], [-0.09, 3.16, 0.1], [0.2, 0.14, 3.0]]}, {"site": "F1", "mean": -1.16, "tensor": [[-0.82, 0, 0.51], [0, -1.07, 0], [0.51, 0, -1.6]]}, {"site": "F2", "mean": -1.13, "tensor": [[-0.69, -0.12, 0.19], [-0.1, -1.74, 0.16], [0.19, 0.19, -0.97]]}, {"site": "F3", "mean": -1.12, "tensor": [[-1.85, -0.12, -0.61], [-0.08, -0.59, -0.02], [-0.62, -0.03, -0.91]]}]}, "structure": {"cell": {"a": 9.008, "b": 6.377, "c": 7.876, "beta": 116.19}, "sites": [["Ca", "4e", 0, 0.4552, 0.25], ["Mn", "4a", 0, 0, 0], ["F", "4e", 0, 0.0946, 0.25], ["F", "8f", 0.0103, 0.2971, 0.9681], ["F", "8f", 0.2253, 0.0161, 0.6167]], "relaxed_in": "r²SCAN+U (U = 1.7 eV on Mn)", "starting_structure": "a measured one from the Crystallography Open Database"}, "ground_state": {"method": "r²SCAN+U", "program": "dft", "energy_above_hull_meV_per_atom": 0, "magnetic_order": "antiferromagnetic"}, "notes_on_the_results": {"notes": ["The remaining notes are on the crystal's structure and ground state.", "The crystal's relaxation began in space group P2/c with 28 atoms in the primitive cell, and ended within 0.03 Å of the higher symmetry of space group C2/c."]}, "run_times": {"this_property": ["HSE06 single point (28 atoms, 18 k-points, spin-polarised): 4.6 min on 16 vCPUs (AMD EPYC).", "HSE06 DFPT permittivity and Born charges with their ground state (28 atoms, 18 k-points, spin-polarised): 17 min on 32 vCPUs (AMD EPYC).", "Together these used 10 vCPU-hours."]}}